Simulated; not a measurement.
{"property": "the formation energy and dipole of a step, from a vicinal face", "crystal": "fcc Ir", "terrace": "(110)", "step": "the step along [001]", "vicinal_face": "(430)", "PBEsol_sizes_ang": {"terraces' width": 9.49, "step's period": 3.84, "step's height": 1.36}, "series": ["The step along [001] on Ir(110), by the terraces' width", "The step along [001] between (110) terraces, on the (430) faces of fcc crystals, by the crystal"], "method": "Plane-wave PAW DFT in VASP 6.6.1, in r²SCAN+rVV10, PBEsol, RPBE and LDA, with the dataset Ir (made for PBE), a cutoff of 400 eV and 0.3 eV of first-order Methfessel–Paxton smearing, from which the energies are extrapolated to none. In rVV10, b is 11.95. PBEsol relaxed the atoms, keeping their symmetry, until no force passed 0.007 eV/Å, with rough real-space projectors and 24 k-points in the whole zone. Each method's energy is a single point on that structure, stretched to the method's own bulk lattice, on 108 k-points in PBEsol and as dense a mesh in the others. Each slab's energy includes a small correction for the truncation of its Ewald sum. The runs have no spin. There is no spin–orbit, zero-point or thermal term. No reconstruction was tried, though some real faces and edges have one.", "definitions": "A vicinal face is a regular staircase of terraces and steps, each one layer high. The step's energy is the face's energy less that of its terraces, for each period or length of step, so it includes the steps' interaction at this spacing. The terraces' part is read from a straight line through the energies of relaxed flat slabs of 10 to 24 layers, whose single points have 1050 k-points, at as many Ir atoms for the area projected on the terrace. That fit, and the mean that gives the terrace's work function, weight the thicker slabs more. The dipole is the fall in the work function from the flat terrace's, times the face's area for each period of step and the vacuum's permittivity, and is positive with its positive end outward. Each slab was cut from the bulk crystal with a centre of inversion, so that its two faces are alike, and no atom is held. Lengths are in Å, and atoms are listed from the outermost in. Neighbours are those within 3.25 Å as cut. An atom's move and the mean change in its distances to them are from the slab as cut. Its d centre is the mean energy of its filled d states, relative to the Fermi level.", "known_errors": "This method missed our check against 13 measured step energies, some of which are free energies at high temperature. r²SCAN+rVV10's median error was 17% (PBEsol 11%, LDA 14%, RPBE 41%), within our mark of 20%, but only 61% of clearly different pairs came in the right order, where we asked for 80%. Its eight values on Cu, Ag, Pt and Pb were all within 20%, and two on TiN(100) within 31%. On Nb(110) it was five times the measured value, whose surface probably held oxygen. Its dipoles were 28% under the measured one on Cu(111), and 76% under on Pt(111). In PBEsol tests, steps' energies on Cu(111), Cu(100), Ru(0001), Mo(110) and Ir(111) stayed within ±1.5% in slabs 16 to 24 Å thick. Al's were up to 17% higher at 18 Å than at 24 Å with a denser k-mesh and wider smearing, and their dipoles were up to 3.5 times as large, or of the other sign. From 24 to 36 Å, four of Al's then stayed within ±3%, though their dipoles still moved by 10 to 28%. One on Ir(110) varied by ±9% from 18 to 30 Å, one on Pb(100) by ±10% from 18 to 24 Å, and one on Pb(111) by ±13% from 18 to 36 Å. On wide terraces of Cu and Ag, a k-mesh 1.7 times as dense each way moved them by 1 to 3%. Relaxing in each method moved those on Cu, Ru, Mo and TiN(100) by at most 0.5%. None of 13 steps found a lower structure when shaken in a cell twice as long.", "step_energy_meV_per_period": {"r²SCAN+rVV10": 337, "PBEsol": 337, "RPBE": 282, "LDA": 346}, "step_energy_meV_per_ang": {"r²SCAN+rVV10": 87.6, "PBEsol": 87.9, "RPBE": 72.5, "LDA": 90.3}, "agreement": "The methods agree on its sign, and their range is 20% of their mean.", "changes_in_PBEsol's_energy_per_period_in_numerical_checks": {"a slab about 18 Å thick in place of 24": "-30 meV (9%)", "a k-mesh about 1.25 times as coarse each way": "-1 meV (0%)", "the two flat slabs of the nearest thicknesses in place of the line through all": "-10 meV (3%)"}, "trial_with_spin": "In r²SCAN+rVV10, on the relaxation's k-mesh and begun with 1 μB on each transition-metal atom, the thinner slab kept no moment over 0.05 μB.", "vicinal_face's_surface_energy_J_per_m2": {"r²SCAN+rVV10": 3.64, "PBEsol": 3.456, "RPBE": 2.712, "LDA": 3.617}, "vicinal_face's_work_function_eV": {"r²SCAN+rVV10": 5.02, "PBEsol": 5.04, "RPBE": 4.79, "LDA": 5.29}, "step_dipole_debye_per_period": {"r²SCAN+rVV10": -0.013, "PBEsol": -0.006, "RPBE": -0.009, "LDA": -0.005}, "change_in_PBEsol's_dipole_on_the_thinner_slab": "+0.021 debye", "in_PBEsol": {"missing_neighbours_per_period_beyond_the_terraces'": 1.0, "estimate_from_the_terrace's_energy_and_square_roots_of_neighbour_counts_meV_per_period": 399, "fall_in_the_step's_energy_by_relaxation_meV_per_period": 49, "slab": {"face": "(430)", "atoms": {"Ir": 62}, "thickness_in_the_terrace's_layers": 17.7, "cell_ang": [[3.835, 0.0, 0.0], [1.918, 9.588, 0.0], [0.0, 0.0, 35.4]], "upper_face's_atoms_that_lack_neighbours": ["Ir at 3.84 5.12 29.23; 6 neighbours; moved by +0.00 -0.05 -0.17; bonds -3.2%; d centre -2.72 eV", "Ir at 3.84 2.50 28.86; 7 neighbours; moved by +0.00 +0.01 -0.15; bonds -2.8%; d centre -3.02 eV", "Ir at 1.92 9.41 28.50; 7 neighbours; moved by +0.00 +0.01 -0.13; bonds -2.4%; d centre -2.95 eV", "Ir at 1.92 6.69 28.20; 9 neighbours; moved by +0.00 -0.02 -0.05; bonds -0.9%; d centre -3.21 eV", "Ir at 1.92 4.00 27.91; 11 neighbours; moved by +0.00 -0.03 +0.04; bonds -0.7%; d centre -3.76 eV", "Ir at 1.92 1.31 27.51; 11 neighbours; moved by +0.00 -0.03 +0.03; bonds -0.6%; d centre -3.76 eV", "Ir at 3.84 8.24 27.16; 11 neighbours; moved by +0.00 -0.01 +0.07; bonds -0.2%; d centre -3.66 eV"]}}, "terrace's_surface_energy_J_per_m2": {"r²SCAN+rVV10": 3.53, "PBEsol": 3.342, "RPBE": 2.619, "LDA": 3.501}, "terrace's_work_function_eV": {"r²SCAN+rVV10": 5.01, "PBEsol": 5.04, "RPBE": 4.78, "LDA": 5.28}, "bulk_lattices_ang": {"r²SCAN+rVV10": {"a": 3.848}, "PBEsol": {"a": 3.835}, "RPBE": {"a": 3.888}, "LDA": {"a": 3.826}}, "doubts": ["Some of these results are doubtful; see the notes after them."], "notes_on_the_results": {"doubts": ["The thinner slab moves PBEsol's dipole of -0.006 debye by 0.021, so the dipoles are only rough."]}, "run_times": ["r²SCAN+rVV10 fit of a bulk lattice, in VASP (1 atoms): 113 s on 16 vCPUs (AMD EPYC).", "PBEsol fit of a bulk lattice, in VASP (1 atoms): 34 s on 16 vCPUs (AMD EPYC).", "RPBE fit of a bulk lattice, in VASP (1 atoms): 33 s on 16 vCPUs (AMD EPYC).", "LDA fit of a bulk lattice, in VASP (1 atoms): 56 s on 16 vCPUs (AMD EPYC).", "PBEsol relaxation of a slab, in VASP, 2 runs (46 to 62 atoms): 880 to 982 s each on 32 vCPUs (AMD EPYC).", "r²SCAN+rVV10 single point of a slab, in VASP, 2 runs (46 to 62 atoms): 1,032 to 6,055 s each on 32 vCPUs (AMD EPYC).", "PBEsol relaxation of a slab, in VASP, 15 runs (10 to 24 atoms): 464 to 4,107 s each on 16 vCPUs (AMD EPYC, Intel Xeon).", "r²SCAN+rVV10 single point of a slab, in VASP, 19 runs (10 to 24 atoms): 1,045 to 14,156 s each on 16 vCPUs (AMD EPYC, Intel Xeon).", "PBEsol single point of a slab, in VASP, 3 runs (46 to 62 atoms): 1,456 to 3,653 s each on 32 vCPUs (AMD EPYC).", "PBEsol single point of a slab, in VASP, 18 runs (10 to 24 atoms): 356 to 4,240 s each on 16 vCPUs (AMD EPYC, Intel Xeon).", "RPBE single point of a slab, in VASP (62 atoms): 2,665 s on 32 vCPUs (AMD EPYC).", "RPBE single point of a slab, in VASP, 16 runs (10 to 24 atoms): 398 to 4,263 s each on 16 vCPUs (AMD EPYC, Intel Xeon).", "LDA single point of a slab, in VASP, 2 runs (62 atoms): 1,972 to 2,734 s each on 32 vCPUs (Intel Xeon).", "LDA single point of a slab, in VASP, 18 runs (10 to 24 atoms): 371 to 4,477 s each on 16 vCPUs (AMD EPYC, Intel Xeon)."]}